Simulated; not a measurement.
{"formula": "Sc2ZnAl9", "space_group": "P4/mmm", "property": "Bader charges", "method": {"name": "r²SCAN, with Bader's analysis of the density", "program": "our DFT code", "known_error": "In our tests on over 100 crystals, our DFT code's and VASP's mean charges of an element differed by 0.01 e in the median, and by about 0.3 e at most, in perchlorates, where our DFT code's match a calculation with all the electrons."}, "notes": ["Sites are numbered by element in the order of the structure's list, and are given only where an element's atoms differ by 0.05 e or more.", "A Bader charge is not an oxidation state: in a salt it's usually smaller, and in an alloy it also counts how the atoms share the space.", "Our own script averages the atoms' charges, and gives any maximum of the density on a bond between two like atoms of a non-metal or metalloid to those atoms.", "Electrons between the atoms, as in an electride, count as an atom's unless the density has a maximum there."], "structure": {"cell": {"a": 4.044, "c": 12.294}, "sites": [["Sc", "2g", 0, 0, 0.3339], ["Zn", "1a", 0, 0, 0], ["Al", "1c", 0.5, 0.5, 0], ["Al", "2e", 0, 0.5, 0.5], ["Al", "2h", 0.5, 0.5, 0.3314], ["Al", "4i", 0, 0.5, 0.1615]], "relaxed_in": "r²SCAN", "starting_structure": "a calculated one from the Alexandria database"}, "values": {"mean_charges_e": {"Sc": 1.27, "Zn": -0.49, "Al": -0.23}, "charges_of_unlike_sites_e": {"Al1": -0.11, "Al2": -0.44, "Al3": -0.41, "Al4": -0.06}, "mean_basin_volumes_Å3": {"Sc": 11.5, "Zn": 17.3, "Al": 17.9}}, "ground_state": {"method": "r²SCAN", "program": "our DFT code", "energy_above_hull_meV_per_atom": 54, "magnetic_order": "none"}, "run_times": {"this_property": ["Our DFT code, r²SCAN single point with Bader charges (12 atoms, 432 k-points): 22 s on 4 vCPUs (AMD EPYC)."]}}